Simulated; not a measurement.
{"formula": "Sr2Au3Zn4Bi", "space_group": "P-4m2", "property": "Bader charges", "method": {"name": "r²SCAN, with Bader's analysis of the density", "program": "our DFT code", "known_error": "In our tests on over 100 crystals, our DFT code's and VASP's mean charges of an element differed by 0.01 e in the median, and by about 0.3 e at most, in perchlorates, where our DFT code's match a calculation with all the electrons."}, "notes": ["Sites are numbered by element in the order of the structure's list, and are given only where an element's atoms differ by 0.05 e or more.", "A Bader charge is not an oxidation state: in a salt it's usually smaller, and in an alloy it also counts how the atoms share the space.", "Our own script averages the atoms' charges, and gives any maximum of the density on a bond between two like atoms of a non-metal or metalloid to those atoms.", "Electrons between the atoms, as in an electride, count as an atom's unless the density has a maximum there.", "The values leave out spin–orbit coupling."], "values": {"mean_charges_e": {"Sr": 1.45, "Au": -1.1, "Zn": 0.19, "Bi": -0.36}, "charges_of_unlike_sites_e": {"Au1": -0.95, "Au2": -1.18, "Zn1": 0.25, "Zn2": 0.26, "Zn3": 0.13}, "mean_basin_volumes_Å3": {"Sr": 19.8, "Au": 29.1, "Zn": 16.9, "Bi": 30.3}}, "structure": {"cell": {"a": 4.625, "c": 10.511}, "sites": [["Sr", "2g", 0, 0.5, 0.2605], ["Au", "1a", 0, 0, 0], ["Au", "2g", 0, 0.5, 0.612], ["Zn", "1c", 0.5, 0.5, 0.5], ["Zn", "1d", 0, 0, 0.5], ["Zn", "2g", 0, 0.5, 0.852], ["Bi", "1b", 0.5, 0.5, 0]], "relaxed_in": "r²SCAN", "starting_structure": "a calculated one from the Alexandria database"}, "ground_state": {"method": "r²SCAN", "program": "our DFT code", "energy_above_hull_meV_per_atom": 82, "magnetic_order": "none"}, "run_times": {"this_property": ["Our DFT code, r²SCAN single point with Bader charges (10 atoms, 384 k-points): 38 s on 4 vCPUs (AMD EPYC)."]}}